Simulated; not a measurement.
{"molecule": "WCp2H", "what": "How bis(cyclopentadienyl)hydridotungsten ionises, takes up an electron and breaks into ions, in the gas", "formula": "C10H11W", "ligands": {"Cp": "cyclopentadienyl"}, "about": "Each species is calculated as one molecule in vacuum, in its lowest form found. Molecules are chosen to fill series, and some have never been made.", "series": ["The ions of MCp2H, in the gas", "The ions of WHX2, in the gas", "The ions of WCpₙH, in the gas", "The ions of WCp₃₋ₙHₙ, in the gas", "The ions of WCp2Hₙ, in the gas", "Ions by the loss of Cp from MCp2H, in the gas", "Ions by the loss of X from WHX2, in the gas", "Ions by the loss of Cp from WCp2Hₙ, in the gas", "Ions by the loss of H from MCp2H, in the gas", "Ions by the loss of H from WHX2, in the gas", "Ions by the loss of H from WCpₙH, in the gas", "Ions by the loss of H from WCp₃₋ₙHₙ, in the gas"], "method": {"program": "PySCF 2.15.1, with density fitting. Our own code converges most of its orbitals, by direct minimisation, moves the atoms, and does some of its sums in a faster order.", "structures": "Relaxed in ωB97X-D3(BJ) and def2-TZVP (def2-SVP on C and H past 12 atoms), with core potentials beyond Kr, and with diffuse s and p functions for an anion. Differences of its forces gave the harmonic vibrations. Hirshfeld's charges and spins rest on spherical, spin-restricted Hartree–Fock atoms in their ground configurations, with fractional fillings.", "search": "A neutral's shapes, conformers and spins were searched with the learned potential OrbMol-v2, and then with DFT. Each ion was relaxed in its likely spins, first in def2-SVP, from the neutral's structure, from forms that the potential proposed and, with up to 8 atoms, from stretched and bent ones. It's the lowest form that any start reached, even if its bonds changed. Other isomers weren't searched for, and may lie lower.", "energies": "Differences of single points on those structures, with all electrons and scalar relativity (X2C), in x2c-TZVPPall with diffuse s, p and d functions (on H, x2c-TZVPall with a diffuse s). Each electronic state is the lowest found in ωB97X-D3(BJ), and the other methods start from it. Open shells are unrestricted, and so is a singlet where that was found to lower it. The main method is ωB97M-V, whose VV10 term is added after convergence, and B2GP-PLYP is a double hybrid. Each species has the spin that is lowest in ωB97M-V, unless all three other functionals put another lower. PBE0, and r²SCAN more so, tend to spread a hole or an extra electron too widely, which makes such ions too stable. An anion counts only if it holds its electron, in ωB97M-V and at its own structure, since the energy of one that doesn't depends on the basis.", "shared_terms": "Every method's value includes the same spin–orbit shift, from two-component X2C with Boettger's screening, in a split-valence basis, with 30% exact and 70% non-collinear Slater exchange, whose spin part is scaled where a transition metal's spin would otherwise change. In tests that scaling itself lowered a state by up to 0.14 eV (2% of an ionisation energy), and which states had it isn't recorded. The shift can also miss much of a degenerate level's lowering, which matters most in small radicals of heavy metals. Adiabatic values and thresholds are for 0 K, with the same unscaled zero-point energies. Vertical ones have none. An affinity is positive where the anion lies below the neutral.", "neutrals_whose_search_was_refined_in_PBE0-D3(BJ)_in_dft": ["WCp2H", "Cp", "WCp2"]}, "checks_against_measurements": ["On 24 measured vertical ionisation energies of transition metals' compounds (d⁰ and d¹⁰ halides and oxides, metallocenes and two carbonyls), ωB97M-V is off by a mean of 0.22 eV (2.3%), which passes the limit of 5% that was set beforehand, as do its trends. It had no case like this one, so this counts as unchecked.", "On 23 measured adiabatic ionisation energies of transition metals' compounds (small oxides, carbonyls, Cp compounds and three monofluorides), ωB97M-V is off by a mean of 0.22 eV (2.9%), which passes the limit of 5% that was set beforehand, as do its trends. It had no case like this one, so this counts as unchecked.", "On 36 measured adiabatic electron affinities of transition metals' compounds (mostly oxides and carbonyls, with only two halides), ωB97M-V is off by a mean of 0.20 eV (9.8%), which passes the limit of 12% that was set beforehand, as do its trends. It had no case like this one, so this counts as unchecked.", "On 14 measured vertical detachment energies (two thirds of them of metal halides' closed-shell anions), ωB97M-V is off by a mean of 0.13 eV (2.7%), but that is too few to judge. It gave no value for 1 more. Its mean signed error is -2.0%, and its largest is 0.22 eV. Its differences between related molecules are 17% off, and 5 of the 5 that are clearly not zero have the right sign. The other methods' mean errors are PBE0-D3(BJ) 11.1% on 14, r²SCAN-D4 15.0% on 14, B2GP-PLYP-D3(BJ) 5.4% on 14, CCSD(T) 1.2% on 14.", "On 16 measured thresholds of dissociative ionisation (of halomethanes, three hydrides and three carbonyls), ωB97M-V is off by a mean of 0.25 eV (2.1%), which passes the limit of 3% that was set beforehand, as do its trends. It had no case like this one, so this counts as unchecked.", "Vertical affinities and the other thresholds have no check of their own."], "check_of_the_search": "120 of these molecules, of up to 25 atoms, were drawn at random and calculated again from other starts, with twice the search. Of 63 main-group ones, 59 kept their ionisation energies and adiabatic affinity within 0.05 eV (about 0.5% of an ionisation energy), and in 1 a value changed by over 0.2 eV or only one search found the ion. Of 57 with a transition metal, 54 kept their ionisation energies and adiabatic affinity within 0.05 eV (about 0.5% of an ionisation energy), and in none a value changed by over 0.2 eV or only one search found the ion.", "check_in_a_second_code": "Psi4 1.11 repeated ωB97M-V's single points for 56 small molecules drawn at random, from its own first guess and with no search for the electronic state. Of 99 adiabatic ionisation energies and affinities, 88 agree within 0.02 eV (about 0.2% of an ionisation energy, or 1% of an affinity), and 9 differ by over 0.1 eV. In 8 of those Psi4's total energies are the higher, as they would be if it stopped in a higher state. The median difference is 0.3 meV. ", "ionisation": {"vertical_ionisation_energy": {"eV": {"ωB97M-V": 5.99, "PBE0-D3(BJ)": 6.01, "r²SCAN-D4": 6.06, "B2GP-PLYP-D3(BJ)": 6.12}, "agreement": "They agree on its sign, and span 0.13 eV (2% of ωB97M-V's).", "of_which_eV": {"spin–orbit": 0.0}}, "adiabatic_ionisation_energy": {"eV": {"ωB97M-V": 5.86, "PBE0-D3(BJ)": 5.89, "r²SCAN-D4": 5.94, "B2GP-PLYP-D3(BJ)": 5.98}, "agreement": "They agree on its sign, and span 0.12 eV (2% of ωB97M-V's).", "of_which_eV": {"zero-point": 0.04, "spin–orbit": 0.01}}, "the_ion's_relaxation_from_the_neutral's_structure_in_ωB97M-V_eV": -0.19, "the_orbital_that_is_emptied_in_ωB97M-V": {"percent_on": {"W 5d": 72, "C 2p": 27}, "rms_radius_Å": 1.7, "without_that_electron_it_is_a": "triplet"}}, "attachment": {"vertical_electron_affinity": {"eV": {"ωB97M-V": 0.33, "PBE0-D3(BJ)": 0.36, "r²SCAN-D4": 0.4, "B2GP-PLYP-D3(BJ)": 0.57}, "agreement": "They agree on its sign, and span 0.24 eV (73% of ωB97M-V's).", "of_which_eV": {"spin–orbit": -0.01}}, "adiabatic_electron_affinity": {"eV": {"ωB97M-V": 0.5, "PBE0-D3(BJ)": 0.54, "r²SCAN-D4": 0.58, "B2GP-PLYP-D3(BJ)": 0.76}, "agreement": "They agree on its sign, and span 0.26 eV (52% of ωB97M-V's).", "of_which_eV": {"zero-point": 0.1, "spin–orbit": -0.01}}, "anion's_vertical_detachment_energy": {"eV": {"ωB97M-V": 0.56, "PBE0-D3(BJ)": 0.6, "r²SCAN-D4": 0.63, "B2GP-PLYP-D3(BJ)": 0.81}, "agreement": "They agree on its sign, and span 0.25 eV (45% of ωB97M-V's).", "of_which_eV": {"spin–orbit": -0.02}}, "the_ion's_relaxation_from_the_neutral's_structure_in_ωB97M-V_eV": -0.06, "the_extra_electron's_orbital_in_the_relaxed_anion_in_ωB97M-V": {"percent_on": {"W 5d": 72, "C 2p": 17, "W 6s": 6}, "rms_radius_Å": 1.8, "without_that_electron_it_is_a": "doublet"}}, "breaking": {"a_threshold_is": "The least energy that an electron has to bring, for two parts at rest in their lowest forms. An ion can appear later than that, since no barrier or rate of breaking is calculated, and attachment happens only at the molecule's resonances, which aren't calculated either. A negative threshold means that the step gives out energy. To break a bond into neutrals or an ion pair, an electron usually has to excite the molecule first, which can take several eV more than the energy given. Only the breaks that are listed were calculated, and another, such as one within a ligand or the loss of H2 or HX, may need less.", "breaks": [{"parts": [{"species": "WCpH", "name": "(cyclopentadienyl)hydridotungsten", "spins": {"WCpH": "triplet", "WCpH⁺": "quartet", "WCpH⁻": "doublet"}, "in_ωB97M-V_eV": {"adiabatic ionisation energy": 6.31, "adiabatic electron affinity": 0.77}}, {"species": "Cp", "name": "cyclopentadienyl radical", "spins": {"Cp": "doublet", "Cp⁺": "triplet", "Cp⁻": "singlet"}, "in_ωB97M-V_eV": {"adiabatic ionisation energy": 8.32, "adiabatic electron affinity": 1.78}}], "thresholds": [{"bond dissociation energy at 0 K": "WCp2H → WCpH + Cp", "eV": {"ωB97M-V": 5.41, "PBE0-D3(BJ)": 5.36, "r²SCAN-D4": 5.24, "B2GP-PLYP-D3(BJ)": 5.64}, "agreement": "They agree on its sign, and span 0.40 eV (7% of ωB97M-V's).", "of_which_eV": {"zero-point": -0.29, "spin–orbit": -0.04}}, {"dissociative ionisation": "e⁻ + WCp2H → WCpH⁺ + Cp + 2 e⁻", "eV": {"ωB97M-V": 11.72, "PBE0-D3(BJ)": 11.62, "r²SCAN-D4": 11.51, "B2GP-PLYP-D3(BJ)": 11.98}, "agreement": "They agree on its sign, and span 0.47 eV (4% of ωB97M-V's).", "of_which_eV": {"zero-point": -0.23, "spin–orbit": 0.01}, "dissociation_energy_of_WCp2H⁺_into_these_in_ωB97M-V_eV": 5.86}, {"dissociative ionisation": "e⁻ + WCp2H → WCpH + Cp⁺ + 2 e⁻", "eV": {"ωB97M-V": 13.73, "PBE0-D3(BJ)": 13.6, "r²SCAN-D4": 13.44, "B2GP-PLYP-D3(BJ)": 13.82}, "agreement": "They agree on its sign, and span 0.38 eV (3% of ωB97M-V's).", "of_which_eV": {"zero-point": -0.21, "spin–orbit": -0.04}, "dissociation_energy_of_WCp2H⁺_into_these_in_ωB97M-V_eV": 7.87}, {"dissociative attachment": "e⁻ + WCp2H → WCpH⁻ + Cp", "eV": {"ωB97M-V": 4.63, "PBE0-D3(BJ)": 4.67, "r²SCAN-D4": 4.5, "B2GP-PLYP-D3(BJ)": 4.73}, "agreement": "They agree on its sign, and span 0.23 eV (5% of ωB97M-V's).", "of_which_eV": {"zero-point": -0.33, "spin–orbit": -0.1}, "dissociation_energy_of_WCp2H⁻_into_these_in_ωB97M-V_eV": 5.14}, {"dissociative attachment": "e⁻ + WCp2H → WCpH + Cp⁻", "eV": {"ωB97M-V": 3.63, "PBE0-D3(BJ)": 3.62, "r²SCAN-D4": 3.55, "B2GP-PLYP-D3(BJ)": 3.8}, "agreement": "They agree on its sign, and span 0.25 eV (7% of ωB97M-V's).", "of_which_eV": {"zero-point": -0.29, "spin–orbit": -0.04}, "dissociation_energy_of_WCp2H⁻_into_these_in_ωB97M-V_eV": 4.13}, {"ion pair": "e⁻ + WCp2H → WCpH⁺ + Cp⁻ + e⁻", "eV": {"ωB97M-V": 9.94, "PBE0-D3(BJ)": 9.89, "r²SCAN-D4": 9.83, "B2GP-PLYP-D3(BJ)": 10.15}, "agreement": "They agree on its sign, and span 0.32 eV (3% of ωB97M-V's).", "of_which_eV": {"zero-point": -0.23, "spin–orbit": 0.01}}]}, {"parts": [{"species": "WCp2", "name": "bis(cyclopentadienyl)tungsten", "spins": {"WCp2": "triplet", "WCp2⁺": "quartet", "WCp2⁻": "doublet"}, "in_ωB97M-V_eV": {"adiabatic ionisation energy": 5.73, "adiabatic electron affinity": 0.35}}, {"species": "H", "name": "hydrogen atom", "spins": {"H": "doublet", "H⁺": "singlet", "H⁻": "singlet"}, "in_ωB97M-V_eV": {"adiabatic ionisation energy": 13.45, "adiabatic electron affinity": 0.76}}], "thresholds": [{"bond dissociation energy at 0 K": "WCp2H → WCp2 + H", "eV": {"ωB97M-V": 2.99, "PBE0-D3(BJ)": 2.95, "r²SCAN-D4": 3.03, "B2GP-PLYP-D3(BJ)": 3.05}, "agreement": "They agree on its sign, and span 0.10 eV (3% of ωB97M-V's).", "of_which_eV": {"zero-point": -0.26, "spin–orbit": -0.01}}, {"dissociative ionisation": "e⁻ + WCp2H → WCp2⁺ + H + 2 e⁻", "eV": {"ωB97M-V": 8.72, "PBE0-D3(BJ)": 8.71, "r²SCAN-D4": 8.84, "B2GP-PLYP-D3(BJ)": 8.91}, "agreement": "They agree on its sign, and span 0.20 eV (2% of ωB97M-V's).", "of_which_eV": {"zero-point": -0.19, "spin–orbit": 0.01}, "dissociation_energy_of_WCp2H⁺_into_these_in_ωB97M-V_eV": 2.86}, {"dissociative ionisation": "e⁻ + WCp2H → WCp2 + H⁺ + 2 e⁻", "eV": {"ωB97M-V": 16.44, "PBE0-D3(BJ)": 16.59, "r²SCAN-D4": 16.63, "B2GP-PLYP-D3(BJ)": 16.63}, "agreement": "They agree on its sign, and span 0.19 eV (1% of ωB97M-V's).", "of_which_eV": {"zero-point": -0.26, "spin–orbit": -0.01}, "dissociation_energy_of_WCp2H⁺_into_these_in_ωB97M-V_eV": 10.58}, {"dissociative attachment": "e⁻ + WCp2H → WCp2⁻ + H", "eV": {"ωB97M-V": 2.64, "PBE0-D3(BJ)": 2.64, "r²SCAN-D4": 2.68, "B2GP-PLYP-D3(BJ)": 2.49}, "agreement": "They agree on its sign, and span 0.19 eV (7% of ωB97M-V's).", "of_which_eV": {"zero-point": -0.36, "spin–orbit": -0.03}, "dissociation_energy_of_WCp2H⁻_into_these_in_ωB97M-V_eV": 3.14}, {"dissociative attachment": "e⁻ + WCp2H → WCp2 + H⁻", "eV": {"ωB97M-V": 2.22, "PBE0-D3(BJ)": 2.37, "r²SCAN-D4": 2.35, "B2GP-PLYP-D3(BJ)": 2.54}, "agreement": "They agree on its sign, and span 0.32 eV (14% of ωB97M-V's).", "of_which_eV": {"zero-point": -0.26, "spin–orbit": -0.01}, "dissociation_energy_of_WCp2H⁻_into_these_in_ωB97M-V_eV": 2.73}, {"ion pair": "e⁻ + WCp2H → WCp2⁺ + H⁻ + e⁻", "eV": {"ωB97M-V": 7.95, "PBE0-D3(BJ)": 8.13, "r²SCAN-D4": 8.16, "B2GP-PLYP-D3(BJ)": 8.4}, "agreement": "They agree on its sign, and span 0.45 eV (6% of ωB97M-V's).", "of_which_eV": {"zero-point": -0.19, "spin–orbit": 0.01}}]}], "notes": ["In ωB97M-V the lowest dissociative ionisation here is e⁻ + WCp2H → WCp2⁺ + H + 2 e⁻, at 8.72 eV. It's the lowest in the other methods too.", "In ωB97M-V the lowest dissociative attachment here is e⁻ + WCp2H → WCp2 + H⁻, at 2.22 eV. Another is lower in B2GP-PLYP-D3(BJ)."]}, "structures": [{"species": "WCp2H", "spin": "doublet", "⟨S²⟩_in_ωB97M-V": 0.75, "in_ωB97X-D3(BJ)": {"parts": [{"part": "W", "count": 1, "Hirshfeld_charge_e": 0.2, "Hirshfeld_spin": 0.81}, {"part": "Cp", "count": 2, "distances_Å": {"W–C": [2.223, 2.223, 2.311, 2.313, 2.358]}, "Hirshfeld_charge_e": -0.04, "Hirshfeld_spin": 0.09}, {"part": "H", "count": 1, "distances_Å": {"W–H": 1.71}, "Hirshfeld_charge_e": -0.11, "Hirshfeld_spin": 0.0}], "angles_degrees": {"Cp–W–Cp": [159], "Cp–W–H": [100]}, "zero_point_energy_eV": 4.843, "atoms_Å": "W 0.000 0.000 0.000; C 2.291 0.280 0.483; C 1.814 -0.895 1.121; C 0.765 -0.507 2.025; C 0.610 0.926 1.926; C 1.565 1.402 0.963; H 3.067 0.311 -0.281; H 2.189 -1.904 0.962; H 0.243 -1.164 2.717; H -0.050 1.546 2.531; H 1.720 2.437 0.663; C -1.999 -0.931 0.281; C -1.541 -1.409 -0.995; C -1.422 -0.289 -1.859; C -1.794 0.887 -1.156; C -2.158 0.502 0.181; H -2.259 -1.548 1.139; H -1.334 -2.444 -1.260; H -1.066 -0.323 -2.887; H -1.814 1.895 -1.566; H -2.560 1.161 0.948; H 0.911 0.006 -1.447"}}, {"species": "WCp2H⁺", "spin": "triplet", "⟨S²⟩_in_ωB97M-V": 2.01, "spins_relaxed": ["singlet", "triplet"], "electronic_energies_of_other_low_spins_over_this_one_eV": {"singlet": {"ωB97M-V": 0.28, "PBE0-D3(BJ)": 0.29, "r²SCAN-D4": 0.22, "B2GP-PLYP-D3(BJ)": 0.26, "note": "This is a mixture of spins (⟨S²⟩ is 1.00 in ωB97M-V), so the pure singlet's gap may differ much. It's probably about twice as large."}}, "starts_relaxed": {"by the learned potential": 52, "by DFT": 4}, "in_ωB97X-D3(BJ)": {"parts": [{"part": "W", "count": 1, "Hirshfeld_charge_e": 0.41, "Hirshfeld_spin": 1.61}, {"part": "Cp", "count": 2, "distances_Å": {"W–C": [2.306, 2.306, 2.32, 2.321, 2.323]}, "Hirshfeld_charge_e": 0.33, "Hirshfeld_spin": 0.18}, {"part": "H", "count": 1, "distances_Å": {"W–H": 1.698}, "Hirshfeld_charge_e": -0.06, "Hirshfeld_spin": 0.02}], "angles_degrees": {"Cp–W–Cp": [155], "Cp–W–H": [102]}, "zero_point_energy_eV": 4.887, "atoms_Å": "W 0.000 0.000 0.000; C 2.245 0.291 0.520; C 1.785 -0.881 1.192; C 0.776 -0.487 2.116; C 0.615 0.930 2.018; C 1.525 1.411 1.035; H 3.030 0.329 -0.234; H 2.145 -1.897 1.026; H 0.236 -1.149 2.793; H -0.069 1.539 2.609; H 1.650 2.449 0.727; C -2.085 -0.929 0.317; C -1.594 -1.408 -0.930; C -1.441 -0.286 -1.800; C -1.846 0.885 -1.092; C -2.242 0.489 0.217; H -2.317 -1.539 1.190; H -1.374 -2.446 -1.180; H -1.103 -0.322 -2.834; H -1.849 1.901 -1.486; H -2.616 1.149 0.999; H 0.905 -0.002 -1.437"}}, {"species": "WCp2H⁻", "spin": "singlet", "spins_relaxed": ["singlet", "triplet"], "starts_relaxed": {"by the learned potential": 34, "by DFT": 3}, "in_ωB97X-D3(BJ)": {"parts": [{"part": "W", "count": 1, "Hirshfeld_charge_e": 0.07}, {"part": "Cp", "count": 2, "distances_Å": {"W–C": [2.224, 2.224, 2.292, 2.293, 2.299]}, "Hirshfeld_charge_e": -0.47}, {"part": "H", "count": 1, "distances_Å": {"W–H": 1.75}, "Hirshfeld_charge_e": -0.13}], "angles_degrees": {"Cp–W–Cp": [153], "Cp–W–H": [104]}, "zero_point_energy_eV": 4.738, "atoms_Å": "W 0.000 0.000 0.000; C 1.254 -0.984 1.648; C 0.061 -0.382 2.190; C 0.123 1.044 1.960; C 1.355 1.342 1.272; C 2.021 0.088 1.092; H 1.555 -2.027 1.738; H -0.727 -0.912 2.726; H -0.609 1.781 2.292; H 1.745 2.330 1.033; H 2.963 -0.039 0.558; C -1.015 -0.286 -2.042; C -1.369 1.006 -1.540; C -2.064 0.775 -0.297; C -2.126 -0.650 -0.066; C -1.470 -1.320 -1.163; H -0.434 -0.458 -2.948; H -1.234 1.963 -2.042; H -2.508 1.547 0.331; H -2.627 -1.145 0.767; H -1.423 -2.394 -1.336; H 1.260 -0.248 -1.189"}}], "run_times": ["ωB97X-D3(BJ) relaxations of a neutral species, with its vibrations, and its single points in four functionals and with spin–orbit coupling, and its ions at that structure, its Hartree–Fock orbitals and its dipole in small fields, in PySCF, 2 runs (21 to 22 atoms): 2,023 to 3,526 s each on 16 vCPUs (AMD EPYC).", "search over the ions' shapes, conformers and spins, with the learned potential OrbMol-v2, 4 runs (10 to 22 atoms): 28 to 436 s each on 4 vCPUs (AMD EPYC, Intel Xeon).", "ωB97X-D3(BJ) relaxations of a cation, with its vibrations, and its single points in four functionals and with spin–orbit coupling, in PySCF, 2 runs (21 to 22 atoms): 1,462 to 1,959 s each on 16 vCPUs (AMD EPYC).", "ωB97X-D3(BJ) relaxations of an anion, with its vibrations, and its single points in four functionals and with spin–orbit coupling, in PySCF, 2 runs (21 to 22 atoms): 2,346 to 2,451 s each on 16 vCPUs (AMD EPYC).", "search over shapes, conformers and spins, with the learned potential OrbMol-v2 (12 atoms): 57 s on 4 vCPUs (AMD EPYC).", "ωB97X-D3(BJ) relaxations of a neutral species, with its vibrations, and its single points in four functionals and with spin–orbit coupling, and its ions at that structure, its Hartree–Fock orbitals and its dipole in small fields, in PySCF (12 atoms): 2,011 s on 8 vCPUs (AMD EPYC).", "ωB97X-D3(BJ) relaxations of a cation, with its vibrations, and its single points in four functionals and with spin–orbit coupling, in PySCF (12 atoms): 1,275 s on 8 vCPUs (AMD EPYC).", "ωB97X-D3(BJ) relaxations of an anion, with its vibrations, and its single points in four functionals and with spin–orbit coupling, in PySCF (12 atoms): 2,818 s on 8 vCPUs (AMD EPYC).", "ωB97X-D3(BJ) relaxations of a neutral species, with its vibrations, and its single points in four functionals and with spin–orbit coupling, and its ions at that structure, its Hartree–Fock orbitals and its dipole in small fields, in PySCF, 2 runs (1 to 10 atoms): 6 to 519 s each on 4 vCPUs (AMD EPYC).", "ωB97X-D3(BJ) relaxations of a cation, with its vibrations, and its single points in four functionals and with spin–orbit coupling, in PySCF, 2 runs (1 to 10 atoms): 4 to 537 s each on 4 vCPUs (AMD EPYC).", "ωB97X-D3(BJ) relaxations of an anion, with its vibrations, and its single points in four functionals and with spin–orbit coupling, in PySCF, 2 runs (1 to 10 atoms): 4 to 441 s each on 4 vCPUs (AMD EPYC)."]}